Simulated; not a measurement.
{"formula": "C15H20ClNO3", "space_group": "P-1", "property": "refractive index and optical absorption", "method": {"name": "r²SCAN+rVV10 by independent particles, moved to HSE06's gap, without excitons, local fields, phonons or spin–orbit coupling", "program": "dft", "known_error": "In our tests on three crystals of molecules or rare-gas atoms the refractive index was 6 to 9% too high, partly because their relaxed cells are denser than the measured ones."}, "notes": ["Local fields, which are strong in a molecule or a molecular ion, would lower the index most along its bonds, and can halve the birefringence, though they hardly changed a carbonate's.", "The onsets rest on HSE06's gap, which is too narrow in such crystals, and leave out excitons, which lower a real edge and so take back much of that error, or reverse it. In our two tests, that gap lay 0.3 and 0.4 eV above the measured edge of absorption.", "Coordinates of k are in the reciprocal axes of the conventional cell.", "The remaining notes are on the crystal's structure and ground state.", "In a crystal of molecules, the gap in r²SCAN+rVV10 was typically 35 to 45% narrower than by G₀W₀ in our tests."], "caution": "The crystal's structure or ground state is in some doubt; see the notes after the results.", "structure": {"cell": {"a": 7.61, "b": 8.373, "c": 11.509, "alpha": 95.5, "beta": 104.78, "gamma": 105.04}, "sites": [["C", "2i", 0.0136, 0.2415, 0.3526], ["C", "2i", 0.0253, 0.2172, 0.1291], ["C", "2i", 0.061, 0.8346, 0.77], ["C", "2i", 0.0732, 0.8271, 0.5623], ["C", "2i", 0.1872, 0.3922, 0.4048], ["C", "2i", 0.224, 0.9743, 0.8042], ["C", "2i", 0.2313, 0.9674, 0.5954], ["C", "2i", 0.2335, 0.224, 0.1603], ["C", "2i", 0.2531, 0.9545, 0.3936], ["C", "2i", 0.3106, 0.0402, 0.7199], ["C", "2i", 0.2835, 0.4685, 0.3145], ["C", "2i", 0.3019, 0.5136, 0.7173], ["C", "2i", 0.3147, 0.5431, 0.8508], ["C", "2i", 0.4353, 0.7697, 0.1249], ["C", "2i", 0.4535, 0.6538, 0.6919], ["H", "2i", 0.0106, 0.7698, 0.467], ["H", "2i", 0.0483, 0.8761, 0.9537], ["H", "2i", 0.0098, 0.3383, 0.1075], ["H", "2i", 0.1039, 0.9447, 0.3516], ["H", "2i", 0.1482, 0.491, 0.4533], ["H", "2i", 0.1622, 0.5154, 0.6629], ["H", "2i", 0.187, 0.5149, 0.2483], ["H", "2i", 0.2735, 0.8298, 0.3896], ["H", "2i", 0.2802, 0.0321, 0.8995], ["H", "2i", 0.2906, 0.356, 0.4746], ["H", "2i", 0.2906, 0.662, 0.8776], ["H", "2i", 0.3414, 1.028, 0.3453], ["H", "2i", 0.3191, 0.3906, 0.6915], ["H", "2i", 0.3123, 0.664, 0.1186], ["H", "2i", 0.405, 0.5777, 0.3613], ["H", "2i", 0.3888, 0.8698, 0.0836], ["H", "2i", 0.4521, 0.541, 0.9078], ["H", "2i", 0.4315, 0.6453, 0.5935], ["H", "2i", 0.4427, 0.7754, 0.727], ["H", "2i", 0.4713, 0.2708, 0.9215], ["O", "2i", 0.289, 0.1194, 0.1089], ["O", "2i", 0.3182, 0.0409, 0.5168], ["O", "2i", 0.47, 0.1732, 0.7482], ["N", "2i", 0.3535, 0.3501, 0.2515], ["Cl", "2i", 0.1371, 0.3813, 0.8862]], "relaxed_in": "r²SCAN+rVV10", "starting_structure": "a measured one from the Crystallography Open Database"}, "values": {"refractive_index_at_long_wavelengths": 1.72, "electronic_permittivity": 2.95, "refractive_index_at_589_nm": 1.75, "refractive_index_at_589_nm_by_polarisation": {"at 37° from b": 1.6, "at 15° from c": 1.8, "at 51° from a": 1.84}, "birefringence_at_long_wavelengths": 0.212, "birefringence_at_589_nm": 0.242, "abbe_number": 29, "onset_of_direct_absorption_at_1_per_μm_eV": 4.7, "onset_above_band_gap_eV": 0.02, "onset_of_direct_absorption_at_10_per_μm_eV": 4.7, "direct_absorption_at_589_nm_per_μm": 0, "efficiency_of_an_ideal_solar_cell_0.5_μm_thick_by_direct_absorption_percent": 0.0}, "ground_state": {"method": "r²SCAN+rVV10", "program": "dft", "energy_above_hull_meV_per_atom": 199, "magnetic_order": "none"}, "notes_on_the_results": {"notes": ["Every transition is moved up by 0.84 eV, which makes the least direct gap 4.70 eV, as in HSE06. The band gap in HSE06 is 4.68 eV, and without phonons nothing is absorbed between the two.", "The transition across r²SCAN+rVV10's least direct gap, at the zone-boundary point k = (0, 0, 0.5), is allowed: its Kane energy 2|p|²/m is 1.06 eV, as a mean over polarisations.", "Some polarisation reaches 1 per μm at 4.70 eV, and at 5.09 eV all of them do, a spread of 0.39 eV. The first polarisation lies at 54° from b and the last at 30° from b, 84° apart.", "Up to 12 eV, the mean ε₂, smoothed by 0.1 eV, has peaks of 2.8 at 5.1 eV, 2.3 at 5.9 eV, 1.4 at 6.5 eV and 0.88 at 7.8 eV.", "The remaining notes are on the crystal's structure and ground state.", "Its volume ends 9% smaller and its cell's a ends 6% shorter than in the measured structure from which it began. The calculation leaves out thermal and zero-point expansion."]}, "run_times": {"this_property": ["HSE06 single point with band energies (80 atoms, 12 k-points, bands at 6 k-points): 66 s on 32 vCPUs (Intel Xeon).", "r²SCAN+rVV10 single point with independent-particle optics (80 atoms, 32 k-points, 16-point k-mesh for the optics, 286 bands, k·p interpolation between the k-points): 81 s on 16 vCPUs (Intel Xeon).", "r²SCAN+rVV10 single point with independent-particle optics (80 atoms, 32 k-points, 1 k-point for the optics, 115 empty bands): 78 s on 16 vCPUs (Intel Xeon).", "Together these used 78 vCPU-minutes."]}}